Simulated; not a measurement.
{"formula": "SrAg2MnS4", "space_group": "I-42m", "property": "orbital make-up of the electronic states", "method": {"name": "r²SCAN, with Löwdin's projections of the states", "program": "our DFT code", "known_error": "In our tests on 61 crystals, our DFT code and VASP agreed within 0.05 eV on a centre and 1 point on a share nine times in ten, but another choice of orbitals often changes a share by 10 to 60% of itself, and typically moves a centre by 0.1 eV, or by 0.3 for an early metal's d and 0.7 for a metal's p."}, "notes": ["Our DFT code projects the states on free atoms' orbitals, made orthogonal by Löwdin's method, and our own script averages over energy, so counts and shares are approximate.", "A shell's centre is the mean energy of the middle 80% of its filled states, over all its element's atoms, and its marks are the means around their 10% and 90% points. Its count includes its share of the bonds, so a formally empty shell has one too.", "Energies are from the Fermi level, and states are counted down to −12 eV, or −17 for S 3p. A shell may have gaps between its marks, so its centre is a mean and needn't be a level. Weight in a distant band can pull a mark far out, and the centre too.", "Densities of states are of both spins, and are converged to about 5%, except beside narrow peaks and in dips. Those at the Fermi level are averaged over about 0.1 eV, so beside a steep edge they take in its tail.", "The rest of the states lies in shells that aren't named, such as most elements' outer s, or in no orbital, as between the atoms. Most metals' empty p shells aren't projected on, so their neighbours' counts and shares take in part of that weight.", "The empty d shell of Sr is projected on for the shares, and not for the counts.", "The d shell of Sr is wide enough to take in part of the neighbours' states, so its weight at the Fermi level can be too high.", "The remaining notes are on the crystal's structure and ground state.", "Without a U, r²SCAN can turn an insulating sulfide or selenide with moments into a metal, as r²SCAN did GaV₄S₈ in our tests, though most such metals had no gap in HSE06 either.", "r²SCAN can give a metal moments that are too large, or that the real one lacks, and can choose the wrong order."], "values": {"filled_shells": {"Ag 4d": {"electrons_per_atom": 9.7, "centre_eV": -4.12, "lower_mark_eV": -5.3, "upper_mark_eV": -2.3}, "Mn 3d": {"electrons_per_atom": 5.3, "centre_eV": -2.85, "lower_mark_eV": -4.5, "upper_mark_eV": -0.6}, "S 3p": {"electrons_per_atom": 5.0, "centre_eV": -2.92, "lower_mark_eV": -5.2, "upper_mark_eV": -0.8}}, "states_at_the_fermi_level_per_eV_per_atom": 0.36, "mean_states_per_eV_per_atom_in_ranges_from_the_fermi_level": {"−1.5 to 0 eV": 0.51, "−0.3 to 0 eV": 0.51, "0 to 0.3 eV": 0.42, "0 to 1.5 eV": 0.17}, "shares_at_the_fermi_level_percent": {"S 3p": 60, "Mn 3d": 20, "Ag 4d": 11, "Sr 4d": 2, "the rest": 6}, "states_at_the_fermi_level_per_eV_per_atom_of_its_element": {"Ag 4d": 0.17, "Sr 4d": 0.061, "Mn 3d": 0.59, "S 3p": 0.44}}, "structure": {"cell": {"a": 6.801, "c": 7.513}, "sites": [["Ag", "4d", 0, 0.5, 0.25], ["Sr", "2a", 0, 0, 0], ["Mn", "2b", 0, 0, 0.5], ["S", "8i", 0.1992, 0.1992, 0.3338]], "relaxed_in": "r²SCAN", "starting_structure": "a calculated one from the Alexandria database"}, "ground_state": {"method": "r²SCAN", "program": "our DFT code", "energy_above_hull_meV_per_atom": 80, "magnetic_order": "ferromagnetic"}, "notes_on_the_results": {"notes": ["Within 1.5 eV of the Fermi level the density of states, per eV and atom and averaged over about 0.1 eV, is highest (0.73) at −0.90 eV. Within 1.5 eV of the Fermi level it is lowest (0.000) at the upper end of that range.", "The remaining notes are on the crystal's structure and ground state.", "The crystal's relaxation began in space group I222 with 8 atoms in the primitive cell, and ended within 0.03 Å of the higher symmetry of space group I-42m."]}, "run_times": {"this_property": ["Our DFT code, r²SCAN single point with density of states, 2 runs (8 atoms, 8×8×8 k-mesh, 14×14×14 k-mesh for the density of states, spin-polarised): 1.8 to 1.9 min each on 16 vCPUs (AMD EPYC).", "Of these, the runs added for the analysis of the shells (methods run: r²SCAN) used 30 vCPU-minutes.", "Of these, the runs added for the analysis of the Fermi level (methods run: r²SCAN) used 29 vCPU-minutes.", "A calculation may also rest on runs that weren't added for it."]}}